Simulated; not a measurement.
{"formula": "Y2Co2Si", "space_group": "C2/c", "property": "plasma frequency and Fermi velocity", "method": {"name": "r²SCAN", "program": "The DFT code and BoltzTraP2 26.3.1", "known_error": "In our tests on 28 metals, its plasma frequencies missed the measured ones by 13% in the median and were mostly too high, most of all in the magnets Fe and FeSn, at 1.7 and 2.6 times the measured."}, "notes": ["BoltzTraP2 interpolated the bands from 1624 irreducible k-points. The sums over the Fermi surface are at 300 K, without spin–orbit coupling. The plasma frequency is Drude's, unscreened. All electrons are taken to have one mean free path λ, which isn't calculated. Correlations that make electrons heavier are left out.", "These are the figures of the magnetic order that is given, and can change much with that order.", "The remaining notes are on the crystal's structure and ground state.", "r²SCAN puts the magnetic metals Cr, Fe and Co too low in energy beside many of their compounds, so one that has been made can seem unstable, most of all where that element is among its competing phases.", "r²SCAN can give a metal moments that are too large, or that the real one lacks, and can choose the wrong order."], "values": {"plasma_frequency_eV": 1.98, "rms_fermi_velocity_1e5_m_per_s": 2.46, "resistivity_times_mean_free_path_1e-16_ohm_m2": 34.1, "lowest_plasma_frequency_eV": 1.55, "highest_plasma_frequency_eV": 2.37, "resistivity_times_mean_free_path_along_best_axis_1e-16_ohm_m2": 26.2, "resistivity_times_mean_free_path_along_worst_axis_1e-16_ohm_m2": 45.1}, "structure": {"cell": {"a": 8.992, "b": 5.416, "c": 7.482, "beta": 103.21}, "sites": [["Y", "8f", 0.1485, 0.1409, 0.1474], ["Co", "8f", 0.1387, 0.3607, 0.5025], ["Si", "4e", 0, 0.6171, 0.25]], "relaxed_in": "r²SCAN", "starting_structure": "a calculated one from the Alexandria database"}, "ground_state": {"method": "r²SCAN", "program": "dft", "energy_above_hull_meV_per_atom": 88, "magnetic_order": "antiferromagnetic"}, "notes_on_the_results": {"notes": ["The plasma frequency is 2.37 eV normal to the ab plane, 1.93 along b and 1.55 along a, with a root mean square of 1.98. On their own k-mesh, these sums have 0.44 states per eV and atom at the Fermi level.", "The resistivity times λ is 26.2 × 10⁻¹⁶ Ω m² at 3° from the normal to the ab plane, 36.4 along b and 45.1 at 3° from a, with a harmonic mean of 34.1."]}, "run_times": {"this_property": ["r²SCAN single point with band energies, 7 runs (10 atoms, 576 k-points, spin-polarised): from 43 s (bands at 203 k-points) to 81 s (bands at 320 k-points) on 16 vCPUs (AMD EPYC), summing to 7.1 min.", "BoltzTraP2, band interpolation and Boltzmann transport, 3 runs (10 atoms, 12 bands): from 3 s (203 irreducible k-points) to 12 s (1,624 irreducible k-points) on 4 vCPUs (AMD EPYC), summing to 19 s.", "Together these used 1.9 vCPU-hours."]}}